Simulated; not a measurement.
{"formula": "Cu2HgGeTe2S2", "space_group": "Fmm2", "property": "surface energy and work function", "of": {"face": "(1 1 1)", "terminations": ["Hg, with S at 0.77 Å beneath it as cut", "Te, with Cu at 0.50 Å beneath it as cut"]}, "method": {"name": "r²SCAN on a slab", "program": "dft", "known_error": "In our r²SCAN tests, work functions were 0.2 eV too low on average and up to 0.7 (37 faces of 16 crystals), and five elements' mean surface energies within 21% of measurement; compounds' are untested."}, "notes": ["The surface stress is rough: in our test on one face of a metal, it went from 0.8 to 1.9 N/m with the mesh and the thickness.", "The cut breaks 2.7 Cu–S (2.33 Å), 2.7 Cu–Te (2.57 Å), 2.7 Hg–S (2.71 Å) and 2.7 Hg–Te (2.76 Å) bonds per nm², for the two new faces together.", "The slab's two sides differ, so its energy and stress are their means, and any pair of numbers is in the order of the terminations.", "The slab is bare and stoichiometric. A learned potential (PET-OMat) chose its cut and starting positions, from which r²SCAN relaxed it, with its middle held. A reconstruction may have been missed, and no other thickness was tried.", "The values leave out spin–orbit coupling.", "The remaining notes are on the crystal's structure and ground state.", "r²SCAN puts Cu's and Ag's filled d levels too high, so such a compound's gap is typically 0.6 to 1.1 eV too narrow, and can close."], "caution": "Some of these results are doubtful; see the notes after them.", "structure": {"cell": {"a": 8.285, "b": 8.332, "c": 11.199}, "sites": [["Cu", "8b", 0.25, 0.25, 0], ["Hg", "4a", 0, 0, 0.2197], ["Ge", "4a", 0, 0, 0.7109], ["Te", "8c", 0, 0.2322, 0.8642], ["S", "8d", 0.2231, 0, 0.5901]], "relaxed_in": "r²SCAN", "starting_structure": "a calculated one from the Open Quantum Materials Database", "slab": {"atoms": 24, "thickness_A": 15.6, "surface_cell": {"a": 5.88, "b": 6.98, "gamma": 65.0}}}, "values": {"mean_surface_energy_J_per_m2": 0.37, "work_function_eV": [5.44, 5.32], "mean_tensile_surface_stress_averaged_over_directions_N_per_m": 0.7, "outer_atoms_move_out_from_slab_middle_A": [{"Hg": -0.05}, {"Te": -0.03}]}, "ground_state": {"method": "r²SCAN", "program": "dft", "energy_above_hull_meV_per_atom": 81, "magnetic_order": "none"}, "notes_on_the_results": {"notes": ["Relaxing moves Hg atoms by up to 2.3 Å, so the values are of a face that has rearranged, and may no longer end as it was cut.", "The atoms of so soft a crystal can stay where the learned potential left them, with forces under the limit, so the outer atoms' moves are unsure.", "Another cut of this face gives 0.29 J/m², as the mean of its two sides."]}, "run_times": {"this_property": ["The learned potential PET-OMat, first guess at the structure, which DFT may not use (8 atoms): 13 s on 4 vCPUs (AMD EPYC).", "The learned potential PET-OMat, screening and relaxations of candidate slabs, 3 runs (at most 112 atoms): from 63 s (1 face) to 4.0 min (13 faces) on 16 vCPUs (Intel Xeon), summing to 6.2 min.", "r²SCAN relaxation in a fixed cell, 5 runs (cell with vacuum): from 58 s (32 atoms, 28 k-points, 6 steps) to 4.3 min (24 atoms, 42 k-points, 8 steps) on 16 vCPUs, summing to 11 min.", "r²SCAN single point, 9 runs: from 27 s (8 atoms, 1,040 k-points) to 3.6 min (48 atoms, 40 k-points, cell with vacuum) on 16 vCPUs, summing to 16 min.", "r²SCAN single point with band energies, 3 runs (cell with vacuum): from 2.3 min (32 atoms, 50 k-points, bands at 22 k-points) to 4.5 min (48 atoms, 40 k-points, bands at 17 k-points) on 16 vCPUs (Intel Xeon), summing to 9.4 min.", "Together these used 11 vCPU-hours.", "These runs were for 5 cuts of its faces together."]}}